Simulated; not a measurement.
{"material": "amorphous Ga₀.₇Ba₀.₃O₁.₃₅ on GaN", "family": "amorphous insulators on GaN and silicon carbide", "design": {"channel": "GaN", "host": "Ga", "guest": "Ba", "share": 0.3, "nitrogen": 0}, "what": "one cell of amorphous Ga₀.₇Ba₀.₃O₁.₃₅", "formula": "Ba14Ga34O65", "method": "Quenched from the melt with the learned potential PET-MAD, which also gave the vibrations, and relaxed with its cell in r²SCAN (our DFT code). The gap with vibrations is from one snapshot, so its difference from the gap at rest is noisy. A gap is at Γ. It passes over one filled level for every 20 anions, and up to as many empty ones that are spread over fewer than ten atoms. The optical permittivity is from r²SCAN in VASP.", "check_against_measurements": {"summary": "Barriers for holes were compared with 18 photoemission values from three groups, mostly of simple oxides on GaN. A change of insulator within one group's values was 0.63 eV off, against 1.03 eV for predicting no change, but among the metal oxides alone it was hardly better than predicting no change. Barriers for electrons failed the same check (1.6 eV off, no better than no change), and oxynitrides, the interface's own dipole and the other properties are unchecked.", "properties": {"barrier for holes": {"bar": "missed, with an error in a change of 0.63 eV, where 0.5 was allowed and predicting no change gives 1.03", "least_change_taken_as_resolved": "0.65 eV"}}, "failed": {"barrier for electrons": "an error in a change of 1.63 eV, against a bar of 0.50 and 1.60 for predicting no change"}}, "known_limit": "Against 12 measured cases on GaN and SiC, ten of this method's conduction edges were within about 0.8 eV, as often high as low. MgO's was about 3 eV too low, and that of an oxide of Al and Ti 1.5 eV too high. So a change in the barrier for electrons between insulators was no better than predicting none.", "caveats": ["By our own rule, a cell is partly crystallised if its cations' strongest Bragg peak is over half a perfect crystal's. Glassy ones have 0.15 to 0.4 of it, and some lie between.", "The hybrid's gaps of these glasses can miss those of real films by about 2 eV either way. Silica's is 9.9 eV against a measured 8.9 (Afanas'ev and Stesmans, 2000), and MgO's barriers on GaN are 2.3 eV for holes and 0.1 for electrons, against a measured 1.2 and 2.8 (Supardan and colleagues, 2019)."], "quench_ps": 14.4, "partly_crystallised": false, "density_g_cm3": 4.846, "optical_permittivity_zz": 3.126, "gap_ev": {"r2scan": 2.928, "hse06": 3.996, "dielectric_dependent_pbe0": 5.391, "dielectric_dependent_pbe0_with_vibrations": 5.106}, "cations": {"Ba": {"anions_around": 6.071, "median_bond_angstrom": 2.741}, "Ga": {"anions_around": 4.118, "median_bond_angstrom": 1.857}}, "largest_force_left_ev_angstrom": 0.046, "structure_from_learned_potential": {"lattice_angstrom": [[12.223, 0.0, 0.0], [0.0, 12.223, 0.0], [0.0, 0.0, 12.223]], "sites_fractional": [["Ga", 0.7372, 0.4353, 0.7866], ["Ba", 0.0503, 0.7469, 0.592], ["Ga", 0.9919, 0.307, 0.4203], ["O", 0.353, 0.8909, 0.275], ["O", 0.9238, 0.9598, 0.5637], ["O", 0.1355, 0.0345, 0.6157], ["Ga", 0.031, 0.9215, 0.2908], ["Ga", 0.2411, 0.7481, 0.8477], ["O", 0.452, 0.3535, 0.0355], ["Ga", 0.6606, 0.2211, 0.8969], ["O", 0.6609, 0.1093, 0.3797], ["O", 0.56, 0.7284, 0.4146], ["Ga", 0.286, 0.2389, 0.3736], ["Ga", 0.6974, 0.8051, 0.0622], ["Ga", 0.1755, 0.1841, 0.6011], ["O", 0.8375, 0.493, 0.8797], ["O", 0.7915, 0.5432, 0.1147], ["O", 0.9543, 0.3333, 0.6888], ["O", 0.1993, 0.8233, 0.7245], ["O", 0.9003, 0.1111, 0.7721], ["O", 0.3025, 0.1923, 0.519], ["O", 0.2248, 0.6129, 0.4897], ["Ga", 0.7886, 0.6269, 0.5763], ["O", 0.5913, 0.4607, 0.8222], ["Ga", 0.512, 0.5936, 0.3496], ["O", 0.0559, 0.4225, 0.4989], ["O", 0.6138, 0.3162, 0.4808], ["O", 0.9465, 0.0543, 0.3514], ["Ga", 0.843, 0.6032, 0.9811], ["Ga", 0.4327, 0.2178, 0.9754], ["O", 0.7599, 0.7272, 0.9518], ["O", 0.1862, 0.1355, 0.3255], ["O", 0.8596, 0.3672, 0.4639], ["Ga", 0.9233, 0.4391, 0.5892], ["Ba", 0.5759, 0.686, 0.8291], ["O", 0.0717, 0.016, 0.1781], ["O", 0.9931, 0.277, 0.2733], ["Ga", 0.5892, 0.9895, 0.6719], ["Ga", 0.1324, 0.6431, 0.0072], ["Ga", 0.1306, 0.9562, 0.7506], ["Ba", 0.883, 0.3403, 0.078], ["Ba", 0.2166, 0.72, 0.3022], ["Ga", 0.791, 0.058, 0.3227], ["O", 0.111, 0.0569, 0.8678], ["O", 0.2863, 0.1941, 0.9673], ["O", 0.5173, 0.2194, 0.8506], ["O", 0.666, 0.6805, 0.6438], ["Ba", 0.8307, 0.6931, 0.3002], ["O", 0.9859, 0.8915, 0.7704], ["O", 0.7575, 0.4556, 0.6372], ["Ga", 0.0508, 0.1404, 0.2621], ["Ba", 0.395, 0.7365, 0.0812], ["O", 0.1867, 0.7907, 0.986], ["O", 0.7879, 0.9116, 0.1155], ["O", 0.2968, 0.0153, 0.7715], ["Ba", 0.3256, 0.4383, 0.1812], ["Ba", 0.5622, 0.8932, 0.2876], ["O", 0.5392, 0.9657, 0.8169], ["Ga", 0.6457, 0.5719, 0.1462], ["Ga", 0.3508, 0.5784, 0.5744], ["O", 0.3928, 0.2204, 0.2726], ["Ba", 0.4561, 0.3073, 0.655], ["O", 0.5661, 0.1227, 0.612], ["O", 0.386, 0.7914, 0.8593], ["O", 0.8026, 0.1621, 0.5674], ["O", 0.4699, 0.9053, 0.627], ["O", 0.984, 0.6462, 0.0062], ["Ga", 0.4013, 0.9074, 0.7642], ["O", 0.3981, 0.6212, 0.2594], ["Ga", 0.8497, 0.2282, 0.6892], ["O", 0.0515, 0.1917, 0.506], ["Ga", 0.1993, 0.4594, 0.4894], ["Ba", 0.3188, 0.9735, 0.482], ["O", 0.7748, 0.1351, 0.1928], ["Ga", 0.666, 0.176, 0.5137], ["Ga", 0.2395, 0.1369, 0.8414], ["O", 0.5528, 0.5657, 0.0272], ["O", 0.2864, 0.4472, 0.6157], ["Ga", 0.0313, 0.0366, 0.4934], ["O", 0.7675, 0.9145, 0.371], ["Ba", 0.5878, 0.2654, 0.24], ["Ba", 0.1058, 0.4196, 0.8048], ["O", 0.2095, 0.5971, 0.123], ["Ba", 0.9903, 0.8731, 0.0129], ["O", 0.2129, 0.2401, 0.7338], ["Ga", 0.7905, 0.0539, 0.0684], ["O", 0.4819, 0.0942, 0.0507], ["O", 0.4801, 0.5411, 0.4923], ["O", 0.8481, 0.7525, 0.5108], ["O", 0.0081, 0.7884, 0.2402], ["Ga", 0.8797, 0.9769, 0.7089], ["O", 0.9218, 0.0824, 0.0108], ["O", 0.6933, 0.0819, 0.9527], ["Ga", 0.5656, 0.4263, 0.968], ["O", 0.6752, 0.3234, 0.0089], ["O", 0.1067, 0.9191, 0.4228], ["O", 0.5936, 0.4945, 0.2645], ["O", 0.9295, 0.5833, 0.6227], ["Ga", 0.7162, 0.4211, 0.4887], ["O", 0.0159, 0.2846, 0.9307], ["O", 0.1912, 0.6071, 0.8673], ["Ba", 0.2923, 0.0539, 0.1556], ["O", 0.6495, 0.7217, 0.1807], ["O", 0.7345, 0.9358, 0.6537], ["Ga", 0.796, 0.8901, 0.5153], ["O", 0.244, 0.3835, 0.3704], ["O", 0.7435, 0.2803, 0.7865], ["O", 0.7369, 0.5611, 0.4473], ["Ga", 0.5606, 0.0034, 0.9614], ["O", 0.5646, 0.8716, 0.0325], ["Ga", 0.5467, 0.6769, 0.5547], ["Ga", 0.9883, 0.1459, 0.8954], ["O", 0.4287, 0.6765, 0.652]]}, "structure_after_r2scan": {"lattice_angstrom": [[12.221, 0.034, -0.108], [0.034, 12.359, 0.07], [-0.108, 0.07, 12.101]], "sites_fractional": [["Ga", 0.7359, 0.4357, 0.7854], ["Ba", 0.0499, 0.7484, 0.5916], ["Ga", 0.9881, 0.3029, 0.4174], ["O", 0.3508, 0.8908, 0.2742], ["O", 0.9207, 0.9598, 0.5659], ["O", 0.134, 0.0354, 0.6196], ["Ga", 0.0293, 0.9194, 0.2937], ["Ga", 0.2417, 0.7486, 0.8467], ["O", 0.4512, 0.3563, 0.0319], ["Ga", 0.6606, 0.2221, 0.8968], ["O", 0.6589, 0.1053, 0.3871], ["O", 0.5583, 0.725, 0.4119], ["Ga", 0.2854, 0.2372, 0.3707], ["Ga", 0.6983, 0.8075, 0.0614], ["Ga", 0.1754, 0.182, 0.5993], ["O", 0.8325, 0.4961, 0.8818], ["O", 0.7963, 0.5464, 0.1158], ["O", 0.9586, 0.3334, 0.6882], ["O", 0.196, 0.8254, 0.7243], ["O", 0.9007, 0.113, 0.7776], ["O", 0.3015, 0.1891, 0.5176], ["O", 0.2229, 0.6088, 0.4839], ["Ga", 0.7895, 0.6232, 0.5783], ["O", 0.5896, 0.4586, 0.8188], ["Ga", 0.5152, 0.5912, 0.3464], ["O", 0.0569, 0.4168, 0.4933], ["O", 0.6156, 0.3161, 0.4784], ["O", 0.9436, 0.0506, 0.3504], ["Ga", 0.8422, 0.6076, 0.9798], ["Ga", 0.434, 0.2207, 0.976], ["O", 0.7519, 0.7264, 0.9499], ["O", 0.1843, 0.1367, 0.3206], ["O", 0.8587, 0.37, 0.4574], ["Ga", 0.9262, 0.437, 0.5847], ["Ba", 0.5733, 0.6814, 0.8277], ["O", 0.0712, 0.0107, 0.1794], ["O", 0.9875, 0.271, 0.2696], ["Ga", 0.5882, 0.9931, 0.6764], ["Ga", 0.1298, 0.6446, 0.0041], ["Ga", 0.1308, 0.9577, 0.7559], ["Ba", 0.8847, 0.3421, 0.0722], ["Ba", 0.2169, 0.7174, 0.2965], ["Ga", 0.7868, 0.0541, 0.3275], ["O", 0.1106, 0.0592, 0.8742], ["O", 0.2874, 0.1977, 0.9685], ["O", 0.5167, 0.2191, 0.8501], ["O", 0.6665, 0.6742, 0.6459], ["Ba", 0.8314, 0.6929, 0.3035], ["O", 0.9862, 0.8967, 0.7763], ["O", 0.7604, 0.4547, 0.6357], ["Ga", 0.0467, 0.1359, 0.2591], ["Ba", 0.3997, 0.7346, 0.0791], ["O", 0.1893, 0.789, 0.9868], ["O", 0.7977, 0.9097, 0.1045], ["O", 0.2932, 0.0106, 0.7845], ["Ba", 0.3257, 0.4383, 0.1787], ["Ba", 0.5594, 0.8922, 0.2882], ["O", 0.5383, 0.9664, 0.8216], ["Ga", 0.6503, 0.5725, 0.1453], ["Ga", 0.3508, 0.5767, 0.5697], ["O", 0.3915, 0.2177, 0.2702], ["Ba", 0.456, 0.3067, 0.6512], ["O", 0.572, 0.1279, 0.62], ["O", 0.3872, 0.7897, 0.8579], ["O", 0.8077, 0.1671, 0.5686], ["O", 0.4667, 0.9137, 0.6281], ["O", 0.9816, 0.6573, 0.9978], ["Ga", 0.4017, 0.9092, 0.7668], ["O", 0.3996, 0.6191, 0.2548], ["Ga", 0.8529, 0.2314, 0.6931], ["O", 0.0495, 0.1888, 0.5042], ["Ga", 0.199, 0.4567, 0.4861], ["Ba", 0.3137, 0.9717, 0.4772], ["O", 0.7622, 0.1257, 0.1956], ["Ga", 0.6686, 0.1779, 0.5175], ["Ga", 0.239, 0.1369, 0.8441], ["O", 0.5557, 0.5642, 0.0251], ["O", 0.2867, 0.4478, 0.6158], ["Ga", 0.028, 0.0358, 0.4964], ["O", 0.7644, 0.9112, 0.3729], ["Ba", 0.5877, 0.2625, 0.2395], ["Ba", 0.1167, 0.4174, 0.8009], ["O", 0.2031, 0.5923, 0.1223], ["Ba", 0.9941, 0.8782, 0.0097], ["O", 0.2156, 0.2375, 0.7324], ["Ga", 0.7927, 0.0547, 0.0692], ["O", 0.4846, 0.0989, 0.0544], ["O", 0.4808, 0.5376, 0.4903], ["O", 0.8452, 0.752, 0.5175], ["O", 0.0086, 0.7859, 0.2479], ["Ga", 0.8791, 0.9815, 0.7115], ["O", 0.9226, 0.1035, 0.0238], ["O", 0.6947, 0.0829, 0.9512], ["Ga", 0.5666, 0.4262, 0.9671], ["O", 0.6745, 0.3223, 0.0104], ["O", 0.1047, 0.9192, 0.4282], ["O", 0.5974, 0.494, 0.2631], ["O", 0.9342, 0.5797, 0.6161], ["Ga", 0.7151, 0.4222, 0.4852], ["O", 0.0235, 0.2885, 0.9292], ["O", 0.1921, 0.6087, 0.8656], ["Ba", 0.2909, 0.0552, 0.1523], ["O", 0.6514, 0.7213, 0.1791], ["O", 0.733, 0.9382, 0.6572], ["Ga", 0.793, 0.8881, 0.52], ["O", 0.2479, 0.3818, 0.3689], ["O", 0.747, 0.2826, 0.79], ["O", 0.7335, 0.5626, 0.4469], ["Ga", 0.5615, 0.0079, 0.9658], ["O", 0.5654, 0.8788, 0.0422], ["Ga", 0.5484, 0.6703, 0.5525], ["Ga", 0.9911, 0.1508, 0.9007], ["O", 0.4275, 0.6773, 0.6449]]}, "run_times": ["r²SCAN and HSE06 on the channel's crystal in our DFT code (4 atoms): 11 s on 16 vCPUs (Intel Xeon).", "melt, quench and vibrations of the glass with PET-MAD, 6 runs (113 atoms): 2,467 to 2,678 s each on 4 vCPUs (AMD EPYC).", "r²SCAN relaxation of the glass in our DFT code, 6 runs (113 atoms): 236 to 598 s each on 16 vCPUs (AMD EPYC, Intel Xeon).", "levels of the glass in our DFT code, once with HSE06 and twice with dielectric-dependent PBE0, 6 runs (113 atoms): 511 to 1,018 s each on 16 vCPUs (AMD EPYC, Intel Xeon).", "melt and quench of the insulator on the channel with PET-MAD, 10 runs (297 atoms): 653 to 1,509 s each on 16 vCPUs (AMD EPYC).", "r²SCAN relaxation of the stack in our DFT code, 10 runs (387 atoms): 439 to 1,197 s each on 16 vCPUs (Intel Xeon)."]}